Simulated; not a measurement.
{"formula": "Sr2Nb2O7", "space_group": "C2/m", "property": "elastic stiffness", "method": {"name": "r²SCAN, from the stresses under strains of about 1% with the atoms relaxed, at 0 K", "program": "dft", "known_error": "In our tests of r²SCAN on semiconductors and insulators without moments, the bulk modulus was typically 6% from the measured one (167 crystals), and the shear modulus 4%, mostly too high (57)."}, "notes": ["The constants are the independent ones, in Voigt's notation, with x along a and y in the plane of a and b.", "The first three moduli are a polycrystal's, as Hill's means of Reuss's and Voigt's bounds, and they give the sound speeds and the Debye temperature. The hydrostatic bulk modulus is a single crystal's, in the limit of zero pressure. The minimum conductivity is Cahill's estimate of what vibrations alone would carry in the same solid fully disordered, at high temperature, and isn't the crystal's.", "An elastically stable crystal can still have unstable vibrations.", "The remaining notes are on the crystal's structure and ground state.", "In a wide-gap oxide of Ti, V, Nb, Ta, Mo or W, the gap in r²SCAN is typically 0 to 15% below the measured edge of absorption, by our tests."], "caution": "Some of these results are doubtful; see the notes after them.", "values": {"bulk_modulus_GPa": 80.4, "shear_modulus_GPa": 21.9, "young_modulus_GPa": 60.2, "poisson_ratio": 0.38, "elastically_stable": true, "elastic_constants_GPa": {"C11": 108, "C12": 65.0, "C13": 71.7, "C22": 99.4, "C23": 70.3, "C33": 103, "C44": 35.9, "C55": 35.4, "C66": 22.4, "C15": -12.7, "C25": 15.8, "C35": -0.8, "C46": 13.9}, "density_g_per_cm3": 4.0, "hydrostatic_bulk_modulus_GPa": 80.1, "bulk_modulus_bounds_GPa": [80.1, 80.6], "shear_modulus_bounds_GPa": [18.1, 25.7], "universal_anisotropy_index": 2.1, "bulk_over_shear_modulus": 3.67, "young_moduli_along_x_y_z_GPa": [43.7, 35.3, 43.3], "linear_compressibilities_along_x_y_z_per_TPa": [3.48, 5.46, 3.54], "longitudinal_sound_speed_km_per_s": 5.23, "transverse_sound_speed_km_per_s": 2.34, "mean_sound_speed_km_per_s": 2.64, "debye_temperature_K": 300, "minimum_lattice_thermal_conductivity_W_per_m_K": 0.81}, "measured": ["Measured on Sr2Nb2O7 (Cmc21): density 5.206 g/cm³ (from XRD lattice parameters)."], "structure": {"cell": {"a": 6.992, "b": 10.256, "c": 5.599, "beta": 102.14}, "sites": [["Sr", "4g", 0, 0.3119, 0], ["Nb", "4i", 0.2475, 0, 0.3981], ["O", "2c", 0, 0, 0.5], ["O", "4i", 0.4282, 0, 0.7006], ["O", "8j", 0.2292, 0.1498, 0.2164]], "relaxed_in": "r²SCAN", "starting_structure": "a calculated one from the Alexandria database"}, "ground_state": {"method": "r²SCAN", "program": "dft", "energy_above_hull_meV_per_atom": 75, "magnetic_order": "none"}, "notes_on_the_results": {"notes": ["The crystal is so anisotropic that its polycrystal's shear modulus, and what follows from that, is only a rough guide.", "The remaining notes are on the crystal's structure and ground state.", "The crystal lies 75 meV per atom above another structure of this formula, a measured one (COD 2106522) in space group Cmc2_1."]}, "run_times": {"this_property": ["r²SCAN relaxation in a fixed cell for the elastic constants, 9 runs (11 atoms, 96 k-points): from 8 s (2 steps) to 15 s (5 steps) on 16 vCPUs (AMD EPYC), summing to 1.7 min."]}}